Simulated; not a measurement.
{"series": "Guests put into the same voids of amorphous Ru₇₂B₂₈, in which only the guest changes", "guest": "Sn", "host": "amorphous Ru₇₂B₂₈", "what": "One extra Sn atom, put in turn into each cell's roomiest void and the roomiest that lies 4.5 Å or more from that, and the lowest way that was found out of the place in which it comes to rest. That can be the site of a host atom, which it has pushed away. These are single hops, often uphill or with neighbours moving too, and not a path across the film.", "method": "Plane-wave PAW DFT in our DFT code, in neutral cells at the host's own lattice, with a Gaussian smearing of 0.1 eV and no vibrational terms. r²SCAN relaxed the atoms to about 0.025 eV/Å, and ran climbing-image elastic bands to 0.06, at the one k-point (¼, ¼, ¼) and without the program's default test that a top has only one unstable direction. Its energies are single points with a search for lower electronic states, on a shifted 2×2×2 mesh, with a smooth cutoff centred on 510 eV, and are extrapolated to no smearing. PBEsol and RPBE have the same structures, scaled to the host's volume in that functional, with no relaxation or search of their own, so a very low barrier can come out negative. They start from r²SCAN's state, or for a foreign guest from V to Ni afresh, with a moment on it.", "search": "The learned potential PET-MAD-S 1.6 let the guest fall, up to six times, to any lower state that it found within 2 Å or behind a barrier under 0.3 eV. It then pulled it in up to 16 directions until it rested in a well 2 Å or more away, and relaxed up to six of those paths. r²SCAN ran up to four of the lowest. From r²SCAN's start, another learned potential then made bands to up to 32 points around the guest, and r²SCAN ran up to three of the lowest. Where r²SCAN met a lower start, both searches proposed again from there, for up to six rounds in all. r²SCAN's lowest band from the last start that moves the guest 1.8 Å or more is given, with any that ends in a well preferred.", "definitions": "The solution energy is the cell's with the guest, less the host's and that of an atom of the guest's element. Where the host relaxed to a lower state once the guest was taken out, that state is the reference (host_settled_by_eV). The barrier is the path's top over its start, and the top over the element is the sum of those two. Any settling of the glass along the path counts in its top and end. Where the guest's resting place includes the chief moves of a still lower state, which the same cell reached once a guest was taken out in another run, that one is the reference (host_settled_in_another_run_by_eV). An element's reference is its crystal, relaxed in each functional: white (β) Sn. A rate is (kT/h) exp(−barrier/kT), with that prefactor assumed, for a guest that is already at the start. It ignores the hop back, and so is no rate of diffusion. Neighbours lie within 0.45 Å of the sum of the two covalent radii. Charges and volumes are Bader's, and are null where the program warned of unstable basins at or beside the guest, and for Be, whose charges proved erratic. Moments are Hirshfeld's, and in a host that is otherwise no magnet a small one on the cell alone may be an artefact. atoms_near lists those within 3.6 Å of the guest, by their x, y and z from it in Å. band is at the one k-point, and gives each image's distance of the guest from its start in Å, and its energy in eV. Of the other bands, an unfinished one was usually stopped as too high, so its top is no saddle, and one to no well ends under 0.05 eV below its top. band's_warnings are the program's own codes. estimated_change_at_a_relaxed_volume_eV comes from the pressures and the bulk modulus, and isn't included in any value.", "lab_check": "This missed its check. In 16 scored cases in Pd–Cu–Si and Fe–Ni–B glasses, the main method's mean barrier was on average 58% from the measured activation energy of diffusion (as tabulated by Faupel et al., Rev. Mod. Phys., 2003), and too low in all, where our mark was 25%. So these single hops' barriers and rates shouldn't be taken for those of long-range diffusion. Changes between guests in one glass were off by a mean of 0.84 eV, or 95% of their measured size, and 29 of the 45 over 0.3 eV had the right sign. No solution energy was checked.", "known_errors": "Sites differ, so in nitrides and carbides a case's mean solution energy has a standard error of about 0.24 eV (34% of its typical size), and its mean barrier one of 0.23 eV (18%). In other hosts those are 0.16 eV (26%) and 0.18 eV (16%). A missed path leaves a barrier too high, and a missed site leaves a solution energy too high and usually its barrier too low. A settling of the glass that no run exposed counts as binding, and leaves a solution energy too low. The later rounds of the search lowered the first round's top by over 0.1 eV in 161 of 791 voids. In 5% of hops the motion across the top is chiefly the host's, so the barrier of the guest's own step may differ. In 15 cases, a search twice as hard from another seed moved 90 solution energies by a mean of 0.24 eV (31% of their mean size): 22 down and 14 up by over 0.1 eV, and at worst by 2.0. It moved 88 barriers by a mean of 0.29 eV (22% of their mean size): 22 down and 24 up by over 0.1 eV, and at worst by 2.5. It moved those 15 cases' mean barriers by a mean of 0.16 eV (12% of their mean size). Going from the one k-point to the mesh moved 1309 barriers of voids and vacancies by a mean of 0.05 eV (5% of their mean size), and a 3×3×3 mesh then moved 16 voids' barriers by a mean of 0.02 eV (1% of their mean size). VASP's r²SCAN, on the same structures, differed from 23 barriers by a mean of 0.005 eV (0.5% of their mean size). The test of a top's order left 13 voids' barriers unchanged, 12 of them in metallic glasses. Three more, in trial cells of nitrides, gave no comparison, as the repeat found a lower start. No larger cell was tried.", "the_host": {"cells": "3 periodic cells with no surface, chosen from four or five for a low energy and no strong Bragg peak, though so small a cell can be partly ordered or demixed. Learned potentials quenched them from the melt (NEP89, under 1 GPa, at about 10, 40 and 600 K/ps). The learned PET-MAD-S 1.6 annealed each briefly and kept whichever of 270 or more local disturbances, swaps of unlike atoms among them, lowered it, and r²SCAN relaxed it to about zero stress. Such a glass can still settle further, and a deposited film can be more porous, less pure or crystalline.", "atoms_in_a_cell": {"B": 30, "Ru": 78}, "in_r²SCAN_without_spin": {"density_g_cm3": 10.73, "one_cell's_rough_bulk_modulus_GPa": 310, "states_at_the_Fermi_level_per_eV_and_atom": 0.76, "mean_Bader_charges_e": {"B": -0.12, "Ru": 0.05}}}, "over_the_voids": {"solution_energy_eV": {"count": 6, "mean": {"r²SCAN": 0.87, "PBEsol": 0.83, "RPBE": 0.93}, "r²SCAN's_range": [0.19, 1.44], "r²SCAN's_standard_error": 0.19, "methods'_agreement_beyond_0.05_eV": {"on_each_member's_sign": {"agree": 5, "disagree": 0, "too_close_to_tell": 1}, "on_each_pair's_order": {"agree": 14, "disagree": 0, "too_close_to_tell": 1}}}, "barrier_eV": {"count": 6, "mean": {"r²SCAN": 2.23, "PBEsol": 2.42, "RPBE": 2.13}, "r²SCAN's_range": [1.73], "r²SCAN's_standard_error": 0.19, "methods'_agreement_beyond_0.05_eV": {"on_each_member's_sign": {"agree": 6, "disagree": 0}, "on_each_pair's_order": {"agree": 13, "disagree": 0, "too_close_to_tell": 2}}}, "top_over_the_element_eV": {"count": 6, "mean": {"r²SCAN": 3.1, "PBEsol": 3.25, "RPBE": 3.05}, "r²SCAN's_range": [1.92, 3.96], "r²SCAN's_standard_error": 0.35, "methods'_agreement_beyond_0.05_eV": {"on_each_member's_sign": {"agree": 6, "disagree": 0}, "on_each_pair's_order": {"agree": 14, "disagree": 0, "too_close_to_tell": 1}}}}, "voids": [{"cell": 1, "solution_energy_eV": {"r²SCAN": 0.87, "PBEsol": 0.92, "RPBE": 0.94}, "barrier_eV": {"PBEsol": 3.13, "RPBE": 2.75}, "top_over_the_element_eV": {"PBEsol": 4.04, "RPBE": 3.69}, "end_over_start_eV": {"r²SCAN": 2.06, "PBEsol": 2.33, "RPBE": 2.03}, "log10_of_the_hop's_rate_per_s": {"100 °C": {"r²SCAN": -25.5, "PBEsol": -29.3, "RPBE": -24.3, "spread": 5.0}, "400 °C": {"r²SCAN": -8.1, "PBEsol": -10.3, "RPBE": -7.5, "spread": 2.8}}, "in_r²SCAN": {"start's_distance_from_the_void_Å": 1.4, "at_the_start": {"neighbours": {"Ru": {"count": 10, "shortest_Å": 2.56, "mean_Å": 2.81}}, "charge_e": 0.57, "volume_Å³": 15.5, "moment_μB": 0.0, "atoms_near": "Ru -1.32 -1.79 1.25; Ru 0.37 0.08 -2.53; Ru 0.25 2.50 -0.54; Ru -1.33 1.26 1.83; Ru 2.41 -1.00 0.30; Ru 0.77 -0.47 2.68; Ru -1.85 -1.35 -1.85; Ru 0.78 -2.72 -0.97; Ru -3.19 0.15 -0.07; B 1.80 1.90 -1.89; Ru -1.92 1.56 -2.15; Ru 2.89 1.59 0.07; Ru 1.25 2.44 2.04; B 1.74 -1.63 -2.52; Ru 2.95 0.02 -2.01"}, "host_atoms_displaced_over_1_Å_at_the_start": {"B": 2, "Ru": 1}, "rise_in_the_cell's_pressure_on_insertion_GPa": 4.85, "estimated_change_at_a_relaxed_volume_eV": {"solution_energy": -0.29, "barrier": -0.31}, "at_the_top": {"neighbours": {"Ru": {"count": 10, "shortest_Å": 2.42, "mean_Å": 2.81}}, "charge_e": 0.55, "volume_Å³": 16.0, "moment_μB": 0.0, "atoms_near": "Ru 0.72 -1.32 1.90; Ru 1.49 0.52 -1.91; Ru -2.41 0.66 0.62; Ru -0.54 2.26 -1.28; Ru -1.72 0.07 -2.05; Ru -0.13 1.81 2.16; Ru -1.61 -2.27 0.88; Ru 1.99 -2.32 -0.37; Ru 1.48 2.82 0.26; B 0.33 -3.14 0.88; Ru 0.51 -1.65 -2.79; Ru 3.21 -0.57 1.13; B -2.08 1.20 2.67"}, "moving_most_across_the_top": "the guest", "at_the_end": {"neighbours": {"Ru": {"count": 10, "shortest_Å": 2.56, "mean_Å": 2.7}}, "charge_e": 0.63, "volume_Å³": 14.2, "moment_μB": 0.0}, "jump_Å": 3.05, "neighbours_left_behind": 5, "other_atoms_that_moved_over_1_Å": ["Ru 2.2", "B 1.7", "B 1.3", "Ru 1.3", "Ru 1.2", "Ru 1.1", "Ru 1.0"], "band": [[0.0, 0.0], [0.5, 0.65], [0.1, 0.26], [0.2, 0.65], [0.5, 2.14], [1.4, 2.77], [2.5, 2.41], [2.8, 1.7], [2.9, 1.34], [3.0, 1.64], [3.0, 2.05]], "band's_warnings": ["neb_end_point"], "other_bands'_tops_eV": ["2.86", "3.46 (unfinished)"], "moved_with_spin": false, "rise_in_the_cell's_pressure_from_start_to_top_GPa": 2.09}}, {"cell": 1, "solution_energy_eV": {"r²SCAN": 1.05, "PBEsol": 1.1, "RPBE": 1.13}, "barrier_eV": {"r²SCAN": 1.98, "PBEsol": 2.24, "RPBE": 1.86}, "top_over_the_element_eV": {"r²SCAN": 3.03, "PBEsol": 3.34, "RPBE": 2.99}, "end_over_start_eV": {"r²SCAN": 0.99, "PBEsol": 0.93, "RPBE": 0.97}, "log10_of_the_hop's_rate_per_s": {"100 °C": {"r²SCAN": -13.8, "PBEsol": -17.3, "RPBE": -12.2, "spread": 5.1}, "400 °C": {"r²SCAN": -1.7, "PBEsol": -3.6, "RPBE": -0.8, "spread": 2.8}}, "in_r²SCAN": {"start's_distance_from_the_void_Å": 1.0, "at_the_start": {"neighbours": {"B": {"count": 1, "shortest_Å": 2.64, "mean_Å": 2.64}, "Ru": {"count": 10, "shortest_Å": 2.57, "mean_Å": 2.77}}, "charge_e": 0.76, "volume_Å³": 14.3, "moment_μB": 0.0, "atoms_near": "Ru 1.13 -1.16 -2.00; Ru 2.08 1.01 1.16; Ru 0.61 -2.49 0.46; Ru -1.00 0.87 2.28; Ru -2.23 1.40 -0.19; B -0.72 -2.16 -1.33; Ru 0.14 2.76 0.50; Ru -1.80 -0.52 -2.11; Ru -2.40 -1.59 0.35; Ru 0.60 1.79 -2.29; B 2.00 2.17 -0.56; B -1.49 1.70 -2.17; Ru 1.48 -1.10 2.60; Ru 2.97 0.51 -1.51; Ru -0.97 -1.95 2.64; B 0.95 2.08 2.57; Ru 3.07 -1.51 0.36; B -2.61 -0.66 2.30"}, "host_atoms_displaced_over_1_Å_at_the_start": {"B": 2, "Ru": 2}, "rise_in_the_cell's_pressure_on_insertion_GPa": 4.75, "estimated_change_at_a_relaxed_volume_eV": {"solution_energy": -0.28, "barrier": -0.27}, "at_the_top": {"neighbours": {"B": {"count": 1, "shortest_Å": 2.49, "mean_Å": 2.49}, "Ru": {"count": 9, "shortest_Å": 2.48, "mean_Å": 2.78}}, "charge_e": 0.77, "volume_Å³": 15.0, "moment_μB": 0.0}, "moving_most_across_the_top": "the guest", "at_the_end": {"neighbours": {"Ru": {"count": 10, "shortest_Å": 2.52, "mean_Å": 2.72}}, "charge_e": 0.76, "volume_Å³": 13.9, "moment_μB": 0.0}, "jump_Å": 3.17, "neighbours_left_behind": 7, "other_atoms_that_moved_over_1_Å": ["B 3.3", "Ru 1.8", "B 1.1", "Ru 1.1"], "band": [[0.0, 0.0], [0.2, 0.37], [0.5, 0.7], [0.7, 1.66], [0.7, 1.7], [0.7, 1.75], [1.2, 1.69], [2.0, 1.9], [3.0, 1.53], [3.2, 0.8], [3.2, 1.04]], "band_ended_unconverged_with_forces_eV_Å": {"at_its_top": 0.008, "largest": 0.112}, "other_bands'_tops_eV": ["3.28", "2.12 (unfinished)", "2.41 (unfinished)", "3.35 (unfinished)"], "moved_with_spin": false, "rise_in_the_cell's_pressure_from_start_to_top_GPa": 1.85}}, {"cell": 2, "solution_energy_eV": {"r²SCAN": 1.44, "PBEsol": 1.63, "RPBE": 1.51}, "barrier_eV": {"r²SCAN": 2.52, "PBEsol": 2.56, "RPBE": 2.43}, "top_over_the_element_eV": {"r²SCAN": 3.96, "PBEsol": 4.19, "RPBE": 3.93}, "end_over_start_eV": {"r²SCAN": 1.02, "RPBE": 1.01}, "log10_of_the_hop's_rate_per_s": {"100 °C": {"r²SCAN": -21.2, "PBEsol": -21.7, "RPBE": -19.9, "spread": 1.8}, "400 °C": {"r²SCAN": -5.7, "PBEsol": -6.0, "RPBE": -5.0, "spread": 1.0}}, "in_r²SCAN": {"start's_distance_from_the_void_Å": 1.9, "at_the_start": {"neighbours": {"Ru": {"count": 9, "shortest_Å": 2.59, "mean_Å": 2.73}}, "charge_e": 0.71, "volume_Å³": 14.6, "moment_μB": 0.0, "atoms_near": "Ru 0.54 1.87 1.71; Ru 0.65 2.22 -1.22; Ru -0.64 -2.51 0.44; Ru -1.23 0.26 -2.32; Ru 1.42 -0.82 2.08; B 2.45 1.10 -0.29; Ru -2.53 -0.96 -0.28; Ru 0.62 -1.74 -2.03; B -1.90 -1.15 1.91; Ru 2.75 -0.94 -0.33; Ru -2.21 1.03 1.87; B -0.41 -1.88 2.47; B -1.52 2.25 -1.79; Ru 2.25 0.46 -2.59; Ru -1.40 3.17 0.11; B 0.28 1.43 -3.20; B 2.33 -2.41 1.26"}, "host_atoms_displaced_over_1_Å_at_the_start": {"B": 2, "Ru": 2}, "rise_in_the_cell's_pressure_on_insertion_GPa": 5.88, "estimated_change_at_a_relaxed_volume_eV": {"solution_energy": -0.43, "barrier": -0.14}, "at_the_top": {"neighbours": {"B": {"count": 1, "shortest_Å": 2.46, "mean_Å": 2.46}, "Ru": {"count": 9, "shortest_Å": 2.49, "mean_Å": 2.72}}, "charge_e": 0.79, "volume_Å³": 14.3, "moment_μB": 0.0}, "moving_most_across_the_top": "the guest", "at_the_end": {"neighbours": {"Ru": {"count": 12, "shortest_Å": 2.53, "mean_Å": 2.9}}, "charge_e": 0.72, "volume_Å³": 15.7, "moment_μB": 0.0}, "jump_Å": 2.12, "neighbours_left_behind": 3, "other_atoms_that_moved_over_1_Å": ["B 3.1", "Ru 2.0"], "band": [[0.0, 0.0], [0.1, 0.1], [0.2, 0.36], [0.4, 0.33], [0.6, 0.4], [0.9, 1.67], [1.5, 2.46], [1.8, 2.22], [2.0, 1.59], [2.0, 1.1], [2.1, 0.93]], "other_bands'_tops_eV": ["4.42 (unfinished)", "4.49 (unfinished)"], "moved_with_spin": false, "rise_in_the_cell's_pressure_from_start_to_top_GPa": 0.91}}, {"cell": 2, "took_the_site_of_a_host_atom": "Ru", "solution_energy_eV": {"PBEsol": 1.13, "RPBE": 1.23}, "barrier_eV": {"RPBE": 2.39}, "top_over_the_element_eV": {"PBEsol": 3.97, "RPBE": 3.63}, "end_over_start_eV": {"PBEsol": 2.59, "RPBE": 2.24}, "log10_of_the_hop's_rate_per_s": {"100 °C": {"r²SCAN": -21.4, "PBEsol": -25.4, "RPBE": -19.4, "spread": 6.0}, "400 °C": {"r²SCAN": -5.8, "PBEsol": -8.1, "RPBE": -4.8, "spread": 3.3}}, "in_r²SCAN": {"start's_distance_from_the_void_Å": 2.1, "at_the_start": {"neighbours": {"Ru": {"count": 10, "shortest_Å": 2.59, "mean_Å": 2.85}}, "charge_e": 0.68, "volume_Å³": 15.9, "moment_μB": 0.0, "atoms_near": "Ru 0.29 -1.80 -1.84; Ru 1.20 1.31 1.90; Ru -1.89 1.94 0.26; Ru -2.07 -1.36 1.19; Ru 2.19 0.42 -1.66; Ru -1.39 0.68 -2.34; B 0.60 1.57 -2.37; Ru 0.35 -1.74 2.31; Ru -1.24 0.56 2.68; B -0.97 -2.85 -0.38; Ru 2.94 -0.06 0.82; Ru 0.75 3.15 0.40; B -3.20 0.44 1.09; Ru -2.51 -1.82 -1.43; B 2.41 -2.05 1.33; Ru 1.00 -3.30 0.33"}, "host_atoms_displaced_over_1_Å_at_the_start": {"B": 3, "Ru": 2}, "rise_in_the_cell's_pressure_on_insertion_GPa": 4.75, "estimated_change_at_a_relaxed_volume_eV": {"solution_energy": -0.28, "barrier": -0.36}, "at_the_top": {"neighbours": {"B": {"count": 1, "shortest_Å": 2.54, "mean_Å": 2.54}, "Ru": {"count": 8, "shortest_Å": 2.55, "mean_Å": 2.75}}, "charge_e": 0.71, "volume_Å³": 16.3, "moment_μB": 0.0, "atoms_near": "B -0.24 -0.22 -2.51; Ru 0.53 -0.88 2.33; Ru 1.46 -1.21 -1.83; Ru -1.09 1.20 2.08; Ru -1.28 1.49 -1.83; Ru -2.69 0.14 0.17; Ru 1.46 1.53 -1.70; Ru 2.28 -1.54 0.66; Ru 2.97 1.13 0.84; Ru -2.33 -0.91 -2.47; Ru 1.34 1.79 2.73; Ru -0.54 -3.13 -1.64"}, "moving_most_across_the_top": "the guest", "at_the_end": {"neighbours": {"Ru": {"count": 12, "shortest_Å": 2.57, "mean_Å": 2.87}}, "charge_e": 0.59, "volume_Å³": 15.7, "moment_μB": 0.0}, "jump_Å": 2.99, "neighbours_left_behind": 5, "other_atoms_that_moved_over_1_Å": ["Ru 2.3", "Ru 1.6", "Ru 1.3", "Ru 1.0"], "band": [[0.0, 0.0], [0.2, 0.09], [0.2, 0.51], [0.4, 1.52], [0.7, 2.06], [1.8, 2.73], [2.6, 2.65], [2.8, 2.69], [2.7, 2.44], [2.8, 2.59], [3.0, 2.61]], "band's_warnings": ["neb_end_point"], "other_bands'_tops_eV": ["3.79 (unfinished)"], "moved_with_spin": false, "rise_in_the_cell's_pressure_from_start_to_top_GPa": 2.39}}, {"cell": 3, "took_the_site_of_a_host_atom": "B", "solution_energy_eV": {"r²SCAN": 0.19, "PBEsol": -0.01, "RPBE": 0.26}, "barrier_eV": {"r²SCAN": 1.73, "PBEsol": 1.8, "RPBE": 1.64}, "top_over_the_element_eV": {"r²SCAN": 1.92, "PBEsol": 1.79, "RPBE": 1.9}, "end_over_start_eV": {"r²SCAN": -0.17, "PBEsol": -0.11, "RPBE": -0.1}, "log10_of_the_hop's_rate_per_s": {"100 °C": {"r²SCAN": -10.4, "PBEsol": -11.4, "RPBE": -9.3, "spread": 2.1}, "400 °C": {"r²SCAN": 0.2, "PBEsol": -0.3, "RPBE": 0.8, "spread": 1.1}}, "host_settled_by_eV": {"r²SCAN": 0.16}, "in_r²SCAN": {"start's_distance_from_the_void_Å": 1.4, "at_the_start": {"neighbours": {"B": {"count": 1, "shortest_Å": 2.39, "mean_Å": 2.39}, "Ru": {"count": 10, "shortest_Å": 2.54, "mean_Å": 2.84}}, "charge_e": 0.79, "volume_Å³": 14.4, "moment_μB": 0.0, "atoms_near": "B 2.32 -0.34 -0.46; Ru 0.13 0.17 -2.53; Ru -2.26 -0.89 0.90; Ru 0.59 0.40 2.50; Ru -2.19 1.31 -0.95; Ru 1.85 -1.64 1.14; Ru 0.90 2.49 0.74; B -1.29 -2.53 0.06; Ru -1.55 1.78 1.75; Ru -2.24 -0.97 -1.93; Ru 2.26 1.64 -1.41; B -1.04 3.07 -0.09; Ru 2.95 0.91 1.16; Ru 1.94 -1.93 -1.85; Ru -0.38 -2.36 2.33; Ru -0.51 -2.88 -1.89; Ru -0.23 2.83 -2.09"}, "host_atoms_displaced_over_1_Å_at_the_start": {"B": 2}, "rise_in_the_cell's_pressure_on_insertion_GPa": 3.39, "estimated_change_at_a_relaxed_volume_eV": {"solution_energy": -0.2, "barrier": -0.15}, "at_the_top": {"neighbours": {"B": {"count": 2, "shortest_Å": 2.59, "mean_Å": 2.6}, "Ru": {"count": 11, "shortest_Å": 2.63, "mean_Å": 2.87}}, "charge_e": 0.73, "volume_Å³": 15.2, "moment_μB": 0.0, "atoms_near": "B 1.72 -1.29 -1.44; B 1.47 0.23 2.15; Ru -2.22 0.21 -1.39; Ru 2.61 -0.12 0.39; Ru 0.65 -1.79 1.85; Ru -2.11 1.24 1.08; Ru -0.01 2.80 0.31; Ru -0.17 -1.13 -2.60; Ru 1.88 0.73 -2.09; Ru -2.31 -1.84 0.21; B -1.68 2.31 -0.85; Ru 0.78 -2.92 -0.43; Ru -0.16 1.69 2.72; Ru -0.49 1.70 -2.68; Ru 2.15 2.27 1.72"}, "moving_most_across_the_top": "Ru, 2.8 Å from the guest", "at_the_end": {"neighbours": {"B": {"count": 1, "shortest_Å": 2.43, "mean_Å": 2.43}, "Ru": {"count": 11, "shortest_Å": 2.58, "mean_Å": 2.85}}, "charge_e": 0.9, "volume_Å³": 14.0, "moment_μB": 0.0}, "jump_Å": 2.43, "neighbours_left_behind": 5, "other_atoms_that_moved_over_1_Å": ["B 3.2", "Ru 3.1", "Ru 2.4", "Ru 2.3", "Ru 2.3", "B 1.2"], "band": [[0.0, 0.0], [0.6, 0.66], [0.8, 0.58], [0.9, 1.06], [1.1, 1.45], [1.4, 1.83], [1.8, 1.6], [1.9, 1.46], [2.0, 1.36], [2.2, 0.45], [2.4, -0.18]], "other_bands'_tops_eV": ["1.98", "2.05", "2.51 (unfinished)", "2.98 (unfinished)"], "moved_with_spin": false, "rise_in_the_cell's_pressure_from_start_to_top_GPa": 1.29}}, {"cell": 3, "took_the_site_of_a_host_atom": "B", "doubts": ["Some of these results are doubtful; see the notes after them."], "solution_energy_eV": {"r²SCAN": 0.48, "PBEsol": 0.2, "RPBE": 0.49}, "barrier_eV": {"r²SCAN": 1.77, "PBEsol": 1.99, "RPBE": 1.68}, "top_over_the_element_eV": {"r²SCAN": 2.25, "PBEsol": 2.18, "RPBE": 2.17}, "end_over_start_eV": {"r²SCAN": 0.79, "PBEsol": 1.16, "RPBE": 0.69}, "log10_of_the_hop's_rate_per_s": {"100 °C": {"r²SCAN": -11.0, "PBEsol": -13.9, "RPBE": -9.8, "spread": 4.1}, "400 °C": {"r²SCAN": -0.1, "PBEsol": -1.7, "RPBE": 0.6, "spread": 2.3}}, "host_settled_in_another_run_by_eV": {"r²SCAN": 0.37}, "in_r²SCAN": {"start's_distance_from_the_void_Å": 2.9, "at_the_start": {"neighbours": {"B": {"count": 1, "shortest_Å": 2.56, "mean_Å": 2.56}, "Ru": {"count": 11, "shortest_Å": 2.52, "mean_Å": 2.79}}, "charge_e": 0.73, "volume_Å³": 14.1, "moment_μB": 0.0}, "host_atoms_displaced_over_1_Å_at_the_start": {"B": 7, "Ru": 6}, "rise_in_the_cell's_pressure_on_insertion_GPa": 3.19, "estimated_change_at_a_relaxed_volume_eV": {"solution_energy": -0.18, "barrier": -0.18}, "at_the_top": {"neighbours": {"Ru": {"count": 10, "shortest_Å": 2.53, "mean_Å": 2.74}}, "charge_e": 0.61, "volume_Å³": 14.7, "moment_μB": 0.0, "atoms_near": "Ru 0.29 -2.11 1.36; Ru 1.10 -0.05 -2.29; Ru -1.62 1.95 -0.39; Ru 2.20 1.37 -0.34; Ru -0.84 0.51 2.43; Ru -1.21 -1.42 -2.05; Ru -2.39 -1.07 0.94; Ru 1.81 0.21 2.17; Ru 2.71 -1.26 0.05; B -1.02 0.46 -2.85; Ru 0.96 -2.76 -1.25; B -2.41 1.57 1.54; Ru 0.30 3.05 1.26; Ru -3.26 0.38 -1.41; B -3.04 -1.60 -1.05"}, "moving_most_across_the_top": "Ru, 2.6 Å from the guest", "at_the_end": {"neighbours": {"B": {"count": 1, "shortest_Å": 2.58, "mean_Å": 2.58}, "Ru": {"count": 10, "shortest_Å": 2.58, "mean_Å": 2.82}}, "charge_e": 0.81, "volume_Å³": 14.9, "moment_μB": 0.0}, "jump_Å": 2.37, "neighbours_left_behind": 8, "other_atoms_that_moved_over_1_Å": ["Ru 2.1", "B 1.9", "B 1.1"], "band": [[0.0, 0.0], [0.1, 0.31], [0.1, 1.26], [0.1, 1.92], [0.2, 1.4], [0.3, 0.96], [0.4, 0.86], [0.5, 0.64], [0.8, 0.91], [1.7, 1.08], [2.4, 0.72]], "band's_warnings": ["neb_end_point"], "other_bands'_tops_eV": ["2.15", "2.62 (unfinished)"], "moved_with_spin": false, "rise_in_the_cell's_pressure_from_start_to_top_GPa": 1.56}, "notes_on_the_results": {"doubts": ["The motion across the top is chiefly that of other atoms, so the barrier of the hopping atom's own step may differ."]}}], "run_times": ["a search for paths on the learned potential PET-MAD-S 1.6 (109 atoms): 6,204 s on 16 vCPUs (Intel Xeon).", "r²SCAN relaxations and elastic bands in our DFT code, for a guest in a void, 14 runs (109 atoms): 40 to 125 s each on one H100.", "searches for saddles and their ends with a learned potential, and not DFT, 7 runs (109 atoms): 30 to 109 s each on one shared H100.", "searches for lower electronic states, and single points in r²SCAN, PBEsol and RPBE, in our DFT code, 8 runs (108 to 109 atoms): 31 to 91 s each on one H100.", "a search for paths on the learned potential PET-MAD-S 1.6, 2 runs (109 atoms): 1,586 to 2,509 s each on 4 vCPUs (AMD EPYC).", "r²SCAN relaxation of an element's crystal in our DFT code (2 atoms): 33 s on 8 vCPUs (AMD EPYC).", "PBEsol relaxation of an element's crystal in our DFT code (2 atoms): 26 s on 8 vCPUs (AMD EPYC).", "RPBE relaxation of an element's crystal in our DFT code (2 atoms): 28 s on 8 vCPUs (AMD EPYC).", "searches for lower electronic states, and single points in r²SCAN, PBEsol and RPBE, in our DFT code, 2 runs (108 atoms): 33 to 41 s each on one H200."]}